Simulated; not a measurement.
{"formula": "PbClF", "space_group": "P4/nmm", "property": "relaxed structure and formation energy", "method": {"name": "r²SCAN", "program": "dft", "known_error": "On oxides and halides in our tests, it missed measured formation enthalpies by 0.07 eV per atom and volumes by 1% on average. Its competing phases and elements may have used any of our builds. Put on one zero, their energies agreed within 0.13 meV per atom in nine of ten, but about one magnetic run in fifty ended in another state."}, "notes": ["A learned potential took the relaxation's first steps, and DFT finished it. No distortion of lower symmetry was looked for, except any that an order of spins or orbitals brings, so the crystal may be unstable against one.", "The values with spin–orbit coupling rest on a further run, with no atom moved. All the others leave it out. In our tests on four compounds of Pb, formation energies lay 0.12 eV per atom below measured enthalpies on average without the coupling, and 0.03 below with it.", "The hull is built from a list of measured and predicted phases of these elements, in the same method. Most of those were relaxed by a learned potential and then loosely by DFT, which in a few left the potential's cell as it was.", "Without spin–orbit coupling, which lowers free atoms of Tl, Pb, Bi and Po, the cohesive energy is too high.", "The formation energy is relative to fcc Pb, Cl₂ molecules and F₂ molecules.", "Without spin–orbit coupling, the gap in r²SCAN of a halide of Tl or Pb is typically about 10% too narrow.", "With spin–orbit coupling a gap in r²SCAN is usually too narrow, so it needn't be nearer the real one than the gap without."], "structure": {"origin_choice": 2, "cell": {"a": 4.108, "c": 7.262}, "sites": [["Pb", "2c", 0.25, 0.25, 0.2043], ["Cl", "2c", 0.25, 0.25, 0.6502], ["F", "2a", 0.75, 0.25, 0]], "relaxed_in": "r²SCAN", "before_relaxation": {"source": "a measured one from the Crystallography Open Database", "space_group": "P4/nmm", "origin_choice": 2, "cell": {"a": 4.106, "c": 7.226}, "sites": [["Pb", "2c", 0.25, 0.25, 0.2055], ["Cl", "2c", 0.25, 0.25, 0.6485], ["F", "2a", 0.75, 0.25, 0]]}}, "values": {"formation_energy_eV_per_atom": -2.035, "energy_above_hull_meV_per_atom": 0, "cohesive_energy_eV_per_atom": 3.7, "band_gap_eV": 3.9, "gap_is_direct": true, "least_direct_gap_eV": 3.9, "density_g_per_cm3": 7.09, "volume_Å3_per_atom": 20.42, "magnetic_order": "none", "formation_energy_with_spin_orbit_eV_per_atom": -1.913, "band_gap_with_spin_orbit_eV": 3.55, "least_direct_gap_with_spin_orbit_eV": 3.56, "dimensions_of_bonding": 3, "is_polar": false, "nearest_neighbours_Å": {"Pb–F": 2.53, "Pb–Cl": 3.09}, "neighbours": {"Pb": "4 F at 2.53 Å and 5 Cl (4 at 3.09 and 1 at 3.24 Å)", "Cl": "5 Pb (4 at 3.09 and 1 at 3.24 Å)", "F": "4 Pb at 2.53 Å"}, "lowest_mixture_of_other_formulas": [{"formula": "Pb7Cl2F12", "space_group": "P-6", "share_of_atoms": 0.583, "formation_energy_eV_per_atom": -2.418, "structure_is_from": "the Materials Project"}, {"formula": "PbCl2", "space_group": "Pnma", "share_of_atoms": 0.417, "formation_energy_eV_per_atom": -1.399, "structure_is_from": "the Materials Project"}], "energy_above_that_mixture_meV_per_atom": -41}, "measured": ["Measured at an unlisted temperature: a = 4.106 Å and c = 7.226 Å (Kobutsugaku Zasshi 16, 309, 1984; COD 1536802). The relaxed volume is 0.6% larger. In the measured cell, the relaxed fractional coordinates put every atom within 0.02 Å of its measured place.", "The measured band gap is 5.2 eV, at an unstated temperature, by reflection spectroscopy, on a single crystal, taken here to be of the form with space group P4/nmm (quoted by Yedukondalu et al., arXiv:2209.01157, 2022).", "The measured optical gap is about 4.59 eV, the onset of absorption in a 4 mm plate, at room temperature, by optical transmission, on a single crystal, taken here to be of the form with space group P4/nmm (Chen et al., Journal of Physics D: Applied Physics, 2004).", "The measured melting point is 874 K (quoted by Chen et al., Journal of Physics D: Applied Physics, 2004).", "The measured refractive index is 2.006, for light of 589 nm polarised along c (quoted by Swanson and Tatge, 1953).", "The measured refractive index is 2.145, for light of 589 nm polarised in the basal plane (quoted by Swanson and Tatge, 1953).", "A measured gap includes the effects of vibrations and of spin–orbit coupling, which usually narrow it, and an optical one is lower again by the exciton's binding. Where the gap is indirect, a value that isn't said to be direct or indirect may be the lowest direct gap.", "Measured: band gap 5.2 eV (single crystal, reflection spectroscopy).", "Measured: density 7.12 g/cm³ (matlockite, specific gravity).", "Measured: density 7.12 g/cm³ (matlockite, measured specific gravity).", "Measured: density 7.05 g/cm³ (matlockite).", "Measured: formation enthalpy -534.7 kJ/mol, or -1.847 eV/atom (298 K).", "Measured: formation enthalpy -534.7 kJ/mol (298 K).", "Measured: volume 20.31 Å³/atom (diffraction).", "Measured: volume 20.32 Å³/atom (diffraction).", "Measured: volume 20.40 Å³/atom (diffraction)."], "notes_on_the_results": {"notes": ["Through its 5 Cl and 4 F, Pb shares faces with 4 Pb, edges with 8 Pb, and corners with 4 Pb.", "Another structure of this formula, one built by analogy with a form of SnClF, in space group Pnma, lies 15 meV per atom above the crystal.", "The relaxed crystal is itself among the listed phases, one from the Materials Project, and the Materials Project or the COD lists a sample in its space group.", "No moments survive from a start with parallel spins.", "The band gap is direct, at Z."]}, "run_times": {"relaxation_and_ground_state": ["r²SCAN single point, 2 runs (6 atoms): 2 s (75 k-points) and 7 s (72 k-points, spin-polarised) on 4 vCPUs (AMD EPYC).", "r²SCAN relaxation, 2 runs (6 atoms): 7 s (72 k-points, 6 steps) and 10 s (294 k-points, 2 steps) on 4 vCPUs (AMD EPYC).", "r²SCAN single point with band energies, 2 runs (6 atoms, 72 k-points): 5 s (bands at 10 k-points) and 8 s (bands at 68 k-points) on 4 vCPUs (AMD EPYC).", "r²SCAN+SOC single point with band energies (6 atoms, 75 k-points, bands at 12 k-points): 7 s on 4 vCPUs (AMD EPYC).", "r²SCAN+SOC single point with band energies (6 atoms, 75 k-points, with a search for the band edges over many further k-points): 6 s on 16 vCPUs (AMD EPYC).", "Together these used 4.7 vCPU-minutes."]}}